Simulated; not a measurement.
{"formula": "RbKPtC2", "space_group": "P3m1", "property": "effective masses", "method": {"name": "r²SCAN without spin–orbit coupling or phonons, as the bare bands' conductivity masses, averaged over each edge's carriers at 300 K", "program": "The DFT code and BoltzTraP2 26.3.1", "known_error": "In our tests against HSE06 with spin–orbit coupling, r²SCAN's mean masses were 8% off for the electrons of 12 semiconductors and 13% off for the holes of nine, which were mostly too light."}, "notes": ["A carrier's mass is the harmonic mean over directions.", "The distance to the next band is the least at one k-point, among the states within 0.1 eV of the edge.", "Spin–orbit coupling on its heavy atoms can change the masses markedly.", "Spin–orbit coupling splits a degenerate valence top, and can make the holes' density-of-states mass lighter.", "Values are capped at 50 mₑ. A heavier mass is only rough, and the interpolation's noise can make it far too light.", "The remaining notes are on the crystal's structure and ground state.", "In an intermetallic compound, boride, carbide or silicide of a transition metal, the gap in r²SCAN can be too wide as well as too narrow.", "With spin–orbit coupling a gap in r²SCAN is usually too narrow, so it needn't be nearer the real one than the gap without."], "structure": {"cell": {"a": 5.277, "c": 5.204}, "sites": [["Rb", "1a", 0, 0, 0], ["K", "1b", "1/3", "2/3", 0.4418], ["Pt", "1c", "2/3", "1/3", 0.7029], ["C", "1c", "2/3", "1/3", 0.0816], ["C", "1c", "2/3", "1/3", 0.325]], "relaxed_in": "r²SCAN", "starting_structure": "a calculated one from the Open Quantum Materials Database"}, "values": {"electron_mass_mₑ": 0.31, "electron_masses_by_direction_mₑ": {"in the ab plane": 0.88, "along c": 0.14}, "electron_density_of_states_mass_mₑ": 0.95, "effective_density_of_conduction_states_at_300_K_per_cm3": 2.3e+19, "conduction_bottom_at": "L", "distance_to_the_next_conduction_band_eV": 0.97, "hole_mass_mₑ": 0.48, "hole_masses_by_direction_mₑ": {"in the ab plane": "over 50", "along c": 0.16}, "hole_density_of_states_mass_mₑ": 9.7, "effective_density_of_valence_states_at_300_K_per_cm3": 7.6e+20, "valence_top_at": "A", "distance_to_the_next_valence_band_eV": 0.0}, "ground_state": {"method": "r²SCAN", "program": "dft", "energy_above_hull_meV_per_atom": 6, "magnetic_order": "none"}, "notes_on_the_results": {"notes": ["Holes, whose edge lies at A: 91 mₑ in the ab plane and 0.16 along c, with a harmonic mean of 0.48. Their density-of-states mass, with all bands and valleys, is 9.74 mₑ. Two bands meet at the edge, to within 5 meV."]}, "run_times": {"this_property": ["r²SCAN single point with band energies, 7 runs (5 atoms, 5×5×5 k-mesh): from 11 s (bands at 1 k-point) to 34 s (bands at 320 k-points) on 4 vCPUs (Intel Xeon), summing to 2.2 min.", "BoltzTraP2, band interpolation and Boltzmann transport (5 atoms, 3 bands, 714 irreducible k-points): 52 s on 4 vCPUs (AMD EPYC).", "Together these used 12 vCPU-minutes."]}}